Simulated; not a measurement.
{"formula": "CaBi3O6", "space_group": "R-3", "property": "Seebeck coefficient against doping and temperature", "of": {"carriers": "electrons"}, "method": {"name": "Boltzmann equation at a constant relaxation time, on HSE06's bands with spin–orbit coupling, as our own script fitted them to its levels and r²SCAN's", "program": "The DFT code and BoltzTraP2 26.3.1", "known_error": "In our tests on five undoped semimetals at 300 K, it had the wrong sign in two, and missed the measured coefficients by 8 to 79 μV/K, while it gave another, Fe₂VAl, a false gap of about 1 eV. In later tests with the DFT code on ScAs and WSi₂, whose bands overlap by over 1 eV, it had the right signs, and missed their small coefficients by up to 7 μV/K. Our only test on a doped crystal whose bands overlap by over 0.1 eV in r²SCAN was Cu₃SbSe₄, which is really a semiconductor, and there it missed measured coefficients by up to 370 μV/K."}, "notes": ["Each mass is that of one parabolic band with as many electrons and the same conductivity or Seebeck coefficient. Those are of the electrons alone, and count the undoped crystal's own among them. The Seebeck mass is null where no such band was found.", "While one sign of carrier conducts, the coefficient depends on how the relaxation time changes with energy, and not on its length. The second set of values has scattering in proportion to the density of states, which in doped crystals missed measurements by more, nearly always falling short, and sometimes had the wrong sign. Among undoped semimetals it had the measured sign in CoSi, NbP, NbAs, TaAs and ScAs, but on r²SCAN's bands not in Fe₂VAl.", "Doping only moves the Fermi level in the static crystal's bands, which is crude at 10²¹ per cm³. Phonon drag and polarons are left out, and whether the crystal can be so doped or so heated isn't calculated."], "caution": "Some of these results are doubtful; see the notes after them.", "values": {"net_doping_per_cm3": [1e+18, 1e+19, 1e+20, 1e+21], "seebeck_coefficient_microvolt_per_K": {"300 K": [8, 8, 9, 12], "600 K": [15, 15, 15, 23], "900 K": [19, 19, 20, 33]}, "seebeck_coefficient_with_scattering_by_density_of_states_microvolt_per_K": {"300 K": [9, 9, 9, 14], "600 K": [16, 16, 17, 27], "900 K": [21, 21, 22, 36]}, "seebeck_coefficient_by_axis_microvolt_per_K": {"a": {"300 K": [10, 10, 11, 17], "600 K": [22, 22, 23, 33], "900 K": [32, 32, 33, 46]}, "c": {"300 K": [8, 8, 8, 11], "600 K": [14, 14, 15, 22], "900 K": [17, 17, 19, 31]}}, "conductivity_over_relaxation_time_1e18_per_ohm_m_s": {"300 K": [190, 190, 190, 170], "600 K": [190, 190, 180, 170], "900 K": [180, 180, 180, 160]}, "conductivity_over_relaxation_time_by_axis_1e18_per_ohm_m_s": {"a": {"300 K": [25, 25, 25, 22], "600 K": [25, 25, 24, 21], "900 K": [24, 24, 24, 21]}, "c": {"300 K": [520, 520, 510, 470], "600 K": [510, 510, 510, 460], "900 K": [490, 490, 490, 450]}}, "undoped_seebeck_coefficient_microvolt_per_K": {"300 K": 8, "600 K": 15, "900 K": 18}, "undoped_seebeck_coefficient_with_scattering_by_density_of_states_microvolt_per_K": {"300 K": 9, "600 K": 16, "900 K": 21}, "undoped_seebeck_coefficient_by_axis_microvolt_per_K": {"a": {"300 K": 10, "600 K": 22, "900 K": 32}, "c": {"300 K": 8, "600 K": 14, "900 K": 17}}, "undoped_conductivity_over_relaxation_time_1e18_per_ohm_m_s": {"300 K": 190, "600 K": 190, "900 K": 180}, "undoped_conductivity_over_relaxation_time_by_axis_1e18_per_ohm_m_s": {"a": {"300 K": 25, "600 K": 25, "900 K": 24}, "c": {"300 K": 520, "600 K": 510, "900 K": 490}}, "undoped_carriers_of_each_sign_per_cm3": {"300 K": 2e+21, "600 K": 2e+21, "900 K": 2e+21}, "fermi_level_above_the_conduction_band_bottom_eV": {"300 K": [0.43, 0.43, 0.44, 0.51], "600 K": [0.43, 0.43, 0.44, 0.51], "900 K": [0.43, 0.43, 0.43, 0.51]}, "conductivity_mass_in_electron_masses": {"300 K": [0.47, 0.47, 0.48, 0.63], "600 K": [0.48, 0.48, 0.5, 0.64], "900 K": [0.51, 0.51, 0.52, 0.67]}, "seebeck_mass_in_electron_masses": {"300 K": [null, null, null, null], "600 K": [null, null, null, null], "900 K": [null, null, null, null]}, "overlap_of_these_bands_eV": 0.87}, "structure": {"cell": {"a": 9.705, "c": 11.803}, "sites": [["Ca", "3a", 0, 0, 0], ["Ca", "3b", 0, 0, 0.5], ["Bi", "18f", 0.0282, 0.2637, 0.2153], ["O", "18f", -0.0282, 0.2011, 0.4008], ["O", "18f", 0.0395, 0.1889, 0.8619]], "relaxed_in": "r²SCAN", "starting_structure": "a calculated one from the Alexandria database"}, "ground_state": {"method": "r²SCAN", "program": "dft", "energy_above_hull_meV_per_atom": 93, "magnetic_order": "none"}, "notes_on_the_results": {"notes": ["The bands are r²SCAN's, corrected by a fit to HSE06's own levels at 48 k-points. Near the edges the fit misses a point that is left out of it by about 14 meV, on average.", "The bands have an overlap of 0.87 eV, against an overlap of 0.70 eV in r²SCAN with spin–orbit coupling. A narrow gap or an overlap can change much with the method, and these results with it.", "Within 0.3 eV of their bottom, the conduction bands have minima at a point near k = (0.08, −0.07, 1.05) (6 valleys), at a point near k = (0.73, −0.38, 0.02) (6 valleys, 0.09 eV higher) and at a point near k = (0.67, −0.48, 0.05) (6 valleys, 0.09 eV higher). Here k is in the reciprocal axes of the conventional cell. Valleys with a barrier of under 15 meV between them count as one.", "BoltzTraP2 interpolated the bands from 719 k-points that symmetry leaves distinct, and misses further points in and around the overlap by about 8 meV.", "If the real crystal has a gap, even HSE06 may leave it too narrow or closed, since the structure was relaxed without one, which can move the bonds that set it.", "The undoped crystal's own electrons and holes change the coefficient by 10 μV/K or more up to 10²¹ per cm³ at 300 K, up to 10²¹ at 600 K and up to 10²¹ at 900 K, and the second set's often at heavier doping and lower temperature too. Those values, of which some even have their sign reversed, hang on the overlap, and on giving electrons and holes the same relaxation time.", "The undoped values hang on the overlap, and the coefficient above all on the assumption that electrons and holes have the same relaxation time.", "The values without an axis are for grains of all orientations side by side. It can conduct under 5% as well in the plane of a and b as it does at best, so the coefficient there is of little use, and a few carriers of the other sign can set it.", "No doping that was calculated gives the coefficient the carriers' own sign, so they have no power factor.", "The remaining notes are on the crystal's structure and ground state.", "By the formula's charges, its Bi has a partly filled s shell, so in the real crystal those ions may split into two valences and open a gap. In our tests BaBiO₃, SrBiO₃ and BiO₂ were metals with one Bi site, but had gaps in lower forms with two."]}, "run_times": {"this_property": ["r²SCAN+SOC single point with band energies, 13 runs (20 atoms, 196 k-points): from 30 s (bands at 6 k-points) to 77 s (bands at 90 k-points) on 16 vCPUs (AMD EPYC), summing to 13 min.", "Gaussian-process model of a hybrid's correction to the bands, 4 runs: 2 s each on 4 vCPUs (AMD EPYC), summing to 8 s.", "HSE06+SOC single point with band energies, 7 runs (20 atoms, 3×3×3 k-mesh, bands at 6 k-points, light settings): 1.9 to 2.4 min each on 32 vCPUs (AMD EPYC), summing to 15 min.", "BoltzTraP2, band interpolation and Boltzmann transport (20 atoms, 6 bands, 719 irreducible k-points): 16 s on 4 vCPUs (AMD EPYC).", "BoltzTraP2, band interpolation and search for valleys (20 atoms, 6 bands, 719 irreducible k-points): 13 s on 4 vCPUs (AMD EPYC).", "Together these used 12 vCPU-hours."]}}